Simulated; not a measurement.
{"formula": "BaAu2S2", "space_group": "I4_1/amd", "property": "lattice thermal conductivity", "of": {"temperature_K": 300}, "method": {"name": "the phonons' Boltzmann equation with three-phonon, four-phonon and isotope scattering, and wave-like tunnelling between branches, on forces from r²SCAN+rVV10", "program": "The DFT code, phono3py 4.13 and FourPhonon 1.3, with our own scripts for the force constants", "known_error": "In our test of r²SCAN near 300 K on 44 crystals that are bonded in three dimensions, it lay typically 13% above single crystals' measured values and 50% above polycrystals', and one in ten was off by a factor of 2."}, "notes": ["The conductivity is a mean over directions, for the perfect lattice as it is at 0 K, whether or not that survives to this temperature.", "The force constants were fitted to the forces in 82 randomly displaced supercells, with Born charges found by perturbation theory with r²SCAN.", "The strongest bonds set the cubic forces' share, which says little of a loosely held atom.", "The carriers' medians are weighted by the heat that each mode carries, and that of the free path needn't be the product of the other two. These medians follow whichever modes still carry the heat, so more scattering can raise them.", "Branches are counted from the lowest at each wavevector.", "The phonons' mesh has 810 wavevectors, and a listed mode's share of the heat is that of all its equivalent wavevectors together. The modes nearest Γ also stand for the longer waves that the mesh misses, so their shares, and those of the lowest frequencies, depend on the mesh. The four-phonon rates are sampled at random, so the lifetime and share of a mode that is scattered mostly that way can be far off.", "Tunnelling between branches is in the conductivity, and is left out of the shares of the heat and of the medians.", "The grains' walls are taken to scatter every phonon. The values by axis within one grain have the bulk crystal's tunnelling.", "Wavevectors q are in the reciprocal axes of the conventional cell.", "The values leave out spin–orbit coupling.", "The remaining notes are on the crystal's structure and ground state.", "The gap in r²SCAN+rVV10 is typically 20 to 30% too narrow, by our tests."], "caution": "Some of these results are doubtful; see the notes after them.", "values": {"conductivity_W_per_m_K": 1.5, "conductivity_by_axis_W_per_m_K": {"a": 1.8, "b": 1.8, "c": 0.97}, "isotopically_pure_conductivity_W_per_m_K": 1.5, "conductivity_in_100_nm_grains_W_per_m_K": 1.3, "conductivity_by_axis_within_one_100_nm_grain_W_per_m_K": {"a": 1.6, "b": 1.6, "c": 0.84}, "frequency_below_which_heat_is_carried_in_100_nm_grains_cm-1": {"50%": 39, "90%": 75}, "percent_of_heat_by_the_lowest_three_branches_in_100_nm_grains": 41, "lattice_thermal_diffusivity_mm2_per_s": 1.0, "isochoric_heat_capacity_MJ_per_m3_K": 1.47, "heat_carriers": {"median_free_path_nm": 9.2, "median_speed_km_per_s": 1.1, "median_lifetime_ps": 8.7, "percent_of_heat_capacity_that_carries_half_the_heat": 6.1}, "frequency_below_which_heat_is_carried_cm-1": {"50%": 34, "90%": 72}, "percent_of_heat_by_frequency_cm-1": {"0 to 10": 6, "10 to 20": 16, "20 to 30": 17, "30 to 40": 18, "40 to 50": 17, "50 to 60": 8, "60 to 70": 6, "70 to 80": 5, "80 to 90": 2, "over 90": 5}, "percent_of_heat_by_branch": {"1": 16, "2": 15, "3": 16, "4": 8, "5": 7, "6": 6, "7 to 30": 33}, "modes_that_carry_the_most_heat": [{"branch": 3, "at": "q = (1/9, 0, 0)", "equivalent_wavevectors": 4, "frequency_cm-1": 17, "speed_km_per_s": 2.6, "lifetime_ps": 26, "percent_of_heat": 1.9}, {"branch": 1, "at": "q = (1/9, 0, 0)", "equivalent_wavevectors": 4, "frequency_cm-1": 5, "speed_km_per_s": 0.78, "lifetime_ps": 280, "percent_of_heat": 1.9}, {"branch": 3, "at": "q = (1/9, 0, 1/5)", "equivalent_wavevectors": 8, "frequency_cm-1": 22, "speed_km_per_s": 2.7, "lifetime_ps": 13, "percent_of_heat": 1.6}, {"branch": 3, "at": "q = (1/9, 1/9, 0)", "equivalent_wavevectors": 4, "frequency_cm-1": 19, "speed_km_per_s": 2.1, "lifetime_ps": 36, "percent_of_heat": 1.4}, {"branch": 3, "at": "q = (1/9, 1/9, 1/5)", "equivalent_wavevectors": 8, "frequency_cm-1": 24, "speed_km_per_s": 2.4, "lifetime_ps": 15, "percent_of_heat": 1.3}, {"branch": 2, "at": "q = (1/9, 0, 0)", "equivalent_wavevectors": 4, "frequency_cm-1": 5, "speed_km_per_s": 1.0, "lifetime_ps": 120, "percent_of_heat": 1.3}, {"branch": 1, "at": "q = (1/9, 0, 1/5)", "equivalent_wavevectors": 8, "frequency_cm-1": 6, "speed_km_per_s": 0.8, "lifetime_ps": 100, "percent_of_heat": 1.2}, {"branch": 2, "at": "q = (1/9, 0, 1/5)", "equivalent_wavevectors": 8, "frequency_cm-1": 14, "speed_km_per_s": 1.6, "lifetime_ps": 23, "percent_of_heat": 1.1}], "heat_capacity_weighted_anharmonic_linewidth_percent_of_frequency": 2.2, "cubic_forces_at_classical_thermal_displacements_percent_of_harmonic": 24, "four_phonon_percent_of_heat_carrying_phonons_scattering": 20, "tunnelling_percent_of_conductivity": 10}, "structure": {"origin_choice": 2, "cell": {"a": 6.411, "c": 12.801}, "sites": [["Ba", "4a", 0, 0.75, 0.125], ["Au", "8d", 0, 0, 0.5], ["S", "8e", 0, 0.25, 0.1201]], "relaxed_in": "r²SCAN+rVV10", "starting_structure": "a measured one from the Crystallography Open Database"}, "ground_state": {"method": "r²SCAN+rVV10", "program": "dft", "energy_above_hull_meV_per_atom": 0, "magnetic_order": "none"}, "notes_on_the_results": {"notes": ["The conductivity would be 27% higher without four-phonon scattering, and 3% lower in the relaxation-time approximation.", "Our own correction for the longest sound waves, which phono3py's mesh samples poorly, gives 6% of the conductivity.", "Tunnelling isn't calculated again for the mean values without four-phonon scattering, with one isotope of each element and in grains, but is held at 0.15 W/(m K).", "By the fitted force constants, the lowest optical mode at Γ is 28 cm⁻¹, moving the atoms mostly perpendicular to c, with 70% of its kinetic energy on Au and 22% on Ba; and the lowest mode of the waves that double the cell, at the zone-boundary point q = (0, 0, 1), is 11 cm⁻¹, moving the atoms mostly perpendicular to c, with 62% of its kinetic energy on Ba, 22% on Au and 16% on S. Under 40 cm⁻¹ the fit can be off by tens of cm⁻¹, and can hide a weak instability.", "In its harmonic spectrum, by frozen waves, a mode at Γ or on the zone's boundary is too soft, beside the calculation's noise, to be sure of its frequency or that it's real."]}, "run_times": {"this_property": ["Drawing of randomly displaced supercells: 1 s on 4 vCPUs (AMD EPYC).", "r²SCAN+rVV10 single point, 86 runs: from 10 s (40 atoms, 2×2×2 k-mesh) to 29 s (50 atoms, 12 k-points) on 16 vCPUs (AMD EPYC), summing to 23 min.", "r²SCAN DFPT permittivity and Born charges with their ground state (10 atoms, 75 k-points, further k-points of its own for the field's response): 20 s on 16 vCPUs (AMD EPYC).", "phono3py and FourPhonon, phonon Boltzmann transport with three-phonon scattering and randomly sampled four-phonon processes, after a fit of force constants to given forces (10 atoms, 810 three-phonon q-points): 2.2 min on 16 vCPUs (AMD EPYC).", "Together these used 6.7 vCPU-hours."]}}